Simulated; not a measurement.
{"formula": "Ta4Rh3Pd9", "space_group": "P-6m2", "property": "Bader charges", "method": {"name": "r²SCAN, with Bader's analysis of the density", "program": "our DFT code", "known_error": "In our tests on over 100 crystals, our DFT code's and VASP's mean charges of an element differed by 0.01 e in the median, and by about 0.3 e at most, in perchlorates, where our DFT code's match a calculation with all the electrons."}, "notes": ["A Bader charge is not an oxidation state: in a salt it's usually smaller, and in an alloy it also counts how the atoms share the space.", "Our own script averages the atoms' charges, and gives any maximum of the density on a bond between two like atoms of a non-metal or metalloid to those atoms.", "Electrons between the atoms, as in an electride, count as an atom's unless the density has a maximum there.", "The values leave out spin–orbit coupling."], "values": {"mean_charges_e": {"Ta": 1.6, "Rh": -0.61, "Pd": -0.51}, "mean_basin_volumes_Å3": {"Ta": 12.9, "Rh": 15.7, "Pd": 15.8}}, "structure": {"cell": {"a": 5.535, "c": 9.075}, "sites": [["Ta", "1a", 0, 0, 0], ["Ta", "1d", "1/3", "2/3", 0.5], ["Ta", "2i", "2/3", "1/3", 0.2308], ["Rh", "3j", 0.4986, 0.5014, 0], ["Pd", "3k", 0.8322, 0.1678, 0.5], ["Pd", "6n", 0.1675, 0.8325, 0.2504]], "relaxed_in": "r²SCAN", "starting_structure": "a calculated one from the Materials Project"}, "ground_state": {"method": "r²SCAN", "program": "our DFT code", "energy_above_hull_meV_per_atom": 18, "magnetic_order": "none"}, "run_times": {"this_property": ["Our DFT code, r²SCAN single point with Bader charges (16 atoms, 486 k-points): 1.7 min on 4 vCPUs (Intel Xeon)."]}}